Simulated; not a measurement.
{"formula": "CsMn3O6", "space_group": "C2/m", "property": "Bader charges", "method": {"name": "r²SCAN+U (U = 1.7 eV on Mn), with Bader's analysis of the density", "program": "our DFT code", "known_error": "In our tests on over 100 crystals, our DFT code's and VASP's mean charges of an element differed by 0.01 e in the median, and by about 0.3 e at most, in perchlorates, where our DFT code's match a calculation with all the electrons."}, "notes": ["Sites are numbered by element in the order of the structure's list, and are given only where an element's atoms differ by 0.05 e or more.", "A Bader charge is not an oxidation state: in a salt it's usually smaller, and in an alloy it also counts how the atoms share the space.", "Our own script averages the atoms' charges, and gives any maximum of the density on a bond between two like atoms of a non-metal or metalloid to those atoms.", "The remaining notes are on the crystal's structure and ground state.", "In our tests on oxides, the gap in r²SCAN with a U missed measured ones by 0.5 eV on average, and was about as often too wide as too narrow.", "r²SCAN+U can choose the wrong magnetic order, or give one to a crystal that really has none."], "values": {"mean_charges_e": {"Cs": 0.92, "Mn": 1.92, "O": -1.11}, "charges_of_unlike_sites_e": {"Mn1": 1.82, "Mn2": 1.98}, "mean_basin_volumes_Å3": {"Cs": 37.4, "Mn": 7.1, "O": 14.0}}, "structure": {"cell": {"a": 4.96, "b": 8.817, "c": 7.288, "beta": 103.25}, "sites": [["Cs", "2a", 0, 0, 0], ["Mn", "2d", 0, 0.5, 0.5], ["Mn", "4h", 0, 0.1687, 0.5], ["O", "4i", 0.2102, 0, 0.6339], ["O", "8j", 0.2238, 0.3221, 0.6415]], "relaxed_in": "r²SCAN+U (U = 1.7 eV on Mn)", "starting_structure": "a calculated one, made by putting other elements into a structure from the Materials Project or the Crystallography Open Database and relaxing it with the learned potential PET-OMat"}, "ground_state": {"method": "r²SCAN+U", "program": "our DFT code", "energy_above_hull_meV_per_atom": 0, "magnetic_order": "antiferromagnetic"}, "notes_on_the_results": {"notes": ["The basins leave out 8% of the cell, where the density is under 0.001 electrons per bohr³."]}, "run_times": {"this_property": ["Our DFT code, r²SCAN+U single point with Bader charges (20 atoms, 120 k-points, spin-polarised): 18 s on 16 vCPUs (AMD EPYC)."]}}